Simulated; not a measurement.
{"formula": "Ti7TaC8", "space_group": "Fm-3m", "property": "vacancy", "of": {"defect": "C vacancy", "site": ["C", "8c", 0.25, 0.25, 0.25], "charge": 0}, "method": {"name": "r²SCAN supercell, relaxed in a fixed cell", "program": "dft", "known_error": "In 25 pure metals the vacancy's energy was 0.3 eV from the measured one on average and up to 1.1 eV off; no alloy or metallic compound was checked, and of magnetic compounds only two oxides, whose O vacancies were 0.3 and 0.9 eV too high."}, "notes": ["It is in a supercell of 96 atoms that repeats every 10.6 Å.", "In the compound the chemical potential of C is at most its element's, and wherever it is lower, the vacancy costs less by as much.", "An element's sites are numbered in the order in which the structure lists them.", "The values leave out spin–orbit coupling."], "structure": {"cell": {"a": 8.693}, "sites": [["Ti", "4a", 0, 0, 0], ["Ti", "24d", 0, 0.25, 0.25], ["Ta", "4b", 0.5, 0.5, 0.5], ["C", "8c", 0.25, 0.25, 0.25], ["C", "24e", 0.2489, 0, 0]], "relaxed_in": "r²SCAN", "starting_structure": "an ordered model of a disordered alloy, made by putting other elements into a structure from the Materials Project or the Crystallography Open Database and relaxing it with the learned potential PET-OMat"}, "values": {"formation_energy_with_its_atom_put_in_its_element_eV": 0.56, "the_same_with_no_atom_moved_eV": 1.55, "element_as": "graphite (space group P6_3/mmc)", "change_of_net_moment_muB": 0.0}, "ground_state": {"method": "r²SCAN", "program": "dft", "energy_above_hull_meV_per_atom": 0, "magnetic_order": "none"}, "notes_on_the_results": {"notes": ["Of the sites that DFT relaxed, the cheapest is C1.", "Relaxing moves the nearest atoms: 6 Ti by 0.12 Å outwards on average.", "A learned potential (PET-OMat) gave DFT its first guesses, and found no other low minimum by pushing the atoms around this vacancy. Also relaxed: C2, 0.23 eV higher (its largest move is Ti's 0.12 Å). That comparison is only on the relaxation's coarser k-points."]}, "run_times": {"this_property": ["The learned potential PET-OMat, relaxations of a supercell with a vacancy (95 atoms, 2 defect positions): 51 s on 16 vCPUs (AMD EPYC).", "r²SCAN relaxation in a fixed cell, 3 runs (3×3×3 k-mesh): from 84 s (95 atoms, 4 steps) to 1.7 min (95 atoms, 5 steps) on 16 vCPUs (AMD EPYC), summing to 4.6 min.", "r²SCAN single point, 7 runs (95 atoms): from 58 s (3×3×3 k-mesh) to 5.1 min (160 k-points) on 16 vCPUs (AMD EPYC), summing to 15 min.", "r²SCAN single point, 2 runs (16 atoms): 16 s (162 k-points) and 2.0 min (960 k-points) on 4 vCPUs.", "Together these used 5.7 vCPU-hours.", "Its runs, timed or not, include those on the perfect crystal, but not any shared ones behind its element's energy."]}}